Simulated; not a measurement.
{"formula": "NiCd", "space_group": "Fd-3m", "property": "relaxed structure and formation energy", "method": {"name": "r²SCAN", "program": "dft", "known_error": "On magnetic metals in our tests, it missed measured formation enthalpies by 0.08 eV per atom and volumes by 2% on average. Its competing phases and elements may have used any of our builds. Put on one zero, their energies agreed within 0.13 meV per atom in nine of ten, but about one magnetic run in fifty ended in another state."}, "notes": ["A learned potential took the relaxation's first steps, and DFT finished it. No distortion of lower symmetry was looked for, except any that an order of spins or orbitals brings, so the crystal may be unstable against one.", "The hull is built from a list of measured and predicted phases of these elements, in the same method. Most of those were relaxed by a learned potential and then loosely by DFT, which in a few left the potential's cell as it was.", "In our tests the cohesive energies of 22 transition metals missed by 0.4 eV per atom on average, and a compound carries its elements' errors in proportion.", "The states at the Fermi level are averaged over about 0.1 eV.", "A label such as Ni1 counts that element's sites, in the structure's order.", "The formation energy is relative to ferromagnetic fcc Ni and hcp Cd.", "r²SCAN can give a metal moments that are too large, or that the real one lacks, and can choose the wrong order."], "structure": {"origin_choice": 2, "cell": {"a": 11.349}, "sites": [["Ni", "16c", 0, 0, 0], ["Ni", "32e", 0.202, 0.202, 0.202], ["Cd", "48f", 0.4268, 0.125, 0.125]], "relaxed_in": "r²SCAN", "before_relaxation": {"source": "a measured one from the Crystallography Open Database", "space_group": "Fd-3m", "origin_choice": 2, "cell": {"a": 11.395}, "sites": [["Ni", "16c", 0, 0, 0], ["Ni", "32e", 0.2041, 0.2041, 0.2041], ["Cd", "48f", 0.4272, 0.125, 0.125]]}}, "values": {"formation_energy_eV_per_atom": -0.006, "energy_above_hull_meV_per_atom": 15, "cohesive_energy_eV_per_atom": 2.87, "band_gap_eV": 0.0, "states_at_fermi_level_per_eV_per_atom": 0.6, "unenhanced_sommerfeld_coefficient_mJ_per_K2_per_mol_of_atoms": 1.4, "density_g_per_cm3": 9.33, "volume_Å3_per_atom": 15.23, "magnetic_order": "ferromagnetic", "kind_of_order_is_decided_in_this_method": true, "net_moment_μB_per_formula_unit": 0.47, "dimensions_of_bonding": 3, "is_polar": false, "nearest_neighbours_Å": {"Ni–Ni": 2.42, "Ni–Cd": 2.79}, "neighbours": {"Ni1": "6 Ni at 2.42 Å and 6 Cd at 2.84 Å [icosahedron]", "Ni2": "6 Ni (3 at 2.42 and 3 at 2.47 Å) and 6 Cd (3 at 2.79 and 3 at 2.83 Å) [icosahedron]", "Cd": "6 Ni (2 at 2.79, 2 at 2.83 and 2 at 2.84 Å) and 8 Cd (4 at 2.96 and 4 at 3.18 Å)"}, "lowest_mixture_of_other_formulas": [{"formula": "NiCd3", "space_group": "P4_2/mnm", "share_of_atoms": 0.667, "formation_energy_eV_per_atom": -0.032, "structure_is_from": "Alexandria"}, {"formula": "Ni", "share_of_atoms": 0.333}], "energy_above_that_mixture_meV_per_atom": 15}, "measured": ["Measured at 293 K: a = 11.395 Å (Jana and Lidin, CrystEngComm, 2012; COD 7208861). The relaxed volume is 1.2% smaller. In the measured cell, the relaxed fractional coordinates put every atom within 0.05 Å of its measured place.", "Measured: volume 15.39 Å³/atom (diffraction).", "Measured: volume 15.41 Å³/atom (293 K, diffraction)."], "notes_on_the_results": {"notes": ["Learned potentials relaxed some other structures of this formula and put them higher, and DFT didn't calculate them, so one may still be lower. Of those with another symmetry than this one, the nearest are in space groups P4/mmm and Pm-3m, and are estimated to lie about 100 and 100 meV per atom higher.", "The relaxed crystal is itself among the listed phases, one from the Materials Project, and the Materials Project or the COD lists a sample in its space group."]}, "run_times": {"relaxation_and_ground_state": ["The learned potential PET-OMat, first guess at the structure, which DFT may not use (24 atoms): 7 s on 4 vCPUs (AMD EPYC).", "r²SCAN single point, 8 runs: from 18 s (24 atoms, 3×3×3 k-mesh, spin-polarised) to 4.9 min (48 atoms, 64 k-points, spin-polarised, light settings) on 4 vCPUs, summing to 13 min.", "r²SCAN relaxation, 6 runs (spin-polarised): from 4 s (24 atoms, 5×5×5 k-mesh, 5 steps) to 8 s (48 atoms, 64 k-points, 5 steps) on one H100 GPU, summing to 40 s.", "r²SCAN relaxation, 3 runs (48 atoms, 64 k-points, spin-polarised): from 2.2 min (5 steps) to 2.4 min (4 steps) on 16 vCPUs, summing to 6.8 min.", "r²SCAN single point, 6 runs (24 atoms, 5×5×5 k-mesh, spin-polarised, light settings): 2.9 to 11 min each on 4 vCPUs, summing to 32 min.", "r²SCAN single point with band energies (24 atoms, 6×6×6 k-mesh, bands at 29 k-points, spin-polarised): 3.3 min on 4 vCPUs (Intel Xeon Platinum 8375C).", "Together these used 5.0 vCPU-hours and 40 s of an H100."]}}